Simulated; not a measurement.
{"formula": "Ti4Nb3Pd", "space_group": "Pmmm", "property": "relaxed structure and formation energy", "method": {"name": "r²SCAN", "program": "dft", "known_error": "On alloys and other crystals with few anions or none in our tests, it missed measured formation enthalpies by 0.05 eV per atom and volumes by 1.5% on average. Its competing phases and elements may have used any of our builds. Put on one zero, their energies agreed within 0.13 meV per atom in nine of ten, but about one magnetic run in fifty ended in another state."}, "notes": ["A learned potential took the relaxation's first steps, and DFT finished it. No distortion of lower symmetry was looked for, except any that an order of spins or orbitals brings, so the crystal may be unstable against one.", "The hull is built from a list of measured and predicted phases of these elements, in the same method. Most of those were relaxed by a learned potential and then loosely by DFT, which in a few left the potential's cell as it was.", "In our tests the cohesive energies of 22 transition metals missed by 0.4 eV per atom on average, and a compound carries its elements' errors in proportion.", "The states at the Fermi level are averaged over about 0.1 eV.", "A label such as Ti1 counts that element's sites, in the structure's order.", "The formation energy is relative to ω-Ti (lower in r²SCAN than its usual form), bcc Nb and fcc Pd (ferromagnetic in r²SCAN, unlike the real metal; the moments lower that metal by about 10 meV per Pd atom).", "Our list of phases has no other structure of this formula, so none was compared."], "caution": "Some of these results are doubtful; see the notes after them.", "values": {"formation_energy_eV_per_atom": -0.105, "energy_above_hull_meV_per_atom": 66, "cohesive_energy_eV_per_atom": 5.37, "band_gap_eV": 0.0, "states_at_fermi_level_per_eV_per_atom": 1.33, "unenhanced_sommerfeld_coefficient_mJ_per_K2_per_mol_of_atoms": 3.13, "density_g_per_cm3": 7.08, "volume_Å3_per_atom": 16.9, "magnetic_order": "antiferromagnetic", "kind_of_order_is_decided_in_this_method": true, "net_moment_μB_per_formula_unit": 0.0, "dimensions_of_bonding": 3, "is_polar": false, "nearest_neighbours_Å": {"Ti–Pd": 2.73, "Ti–Nb": 2.79}, "neighbours": {"Ti1": "8 Nb (4 at 2.79 and 4 at 2.81 Å) and 6 Ti (2 at 3.25 and 4 at 3.29 Å)", "Ti2": "4 Pd at 2.79 Å, 4 Nb at 2.80 Å and 6 Ti (4 at 3.16 and 2 at 3.25 Å)", "Ti3": "2 Pd at 2.73 Å, 6 Nb (4 at 2.79 and 2 at 2.88 Å) and 6 Ti (2 at 3.16, 2 at 3.25 and 2 at 3.29 Å)", "Nb1": "8 Ti (4 at 2.79 and 4 at 2.88 Å) and 6 Nb (4 at 3.23 and 2 at 3.25 Å)", "Nb2": "8 Ti (4 at 2.79, 2 at 2.80 and 2 at 2.81 Å), 2 Pd at 3.22 Å and 4 Nb (2 at 3.23 and 2 at 3.25 Å)", "Pd": "8 Ti (4 at 2.73 and 4 at 2.79 Å) and 4 Nb at 3.22 Å"}, "shortest_distances_of_other_pairs_Å": {"Pd–Pd": 3.25}, "lowest_mixture_of_other_formulas": [{"formula": "Ti3Pd", "space_group": "Pm-3n", "share_of_atoms": 0.5, "formation_energy_eV_per_atom": -0.342, "structure_is_from": "the Materials Project"}, {"formula": "Nb", "share_of_atoms": 0.375}, {"formula": "Ti", "share_of_atoms": 0.125}], "energy_above_that_mixture_meV_per_atom": 66}, "structure": {"cell": {"a": 3.25, "b": 4.544, "c": 9.152}, "sites": [["Ti", "1a", 0, 0, 0], ["Ti", "1c", 0, 0, 0.5], ["Ti", "2r", 0, 0.5, 0.2597], ["Nb", "1f", 0.5, 0.5, 0], ["Nb", "2s", 0.5, 0, 0.2509], ["Pd", "1h", 0.5, 0.5, 0.5]], "relaxed_in": "r²SCAN", "before_relaxation": {"source": "a calculated one from the Alexandria database", "space_group": "Pmmm", "cell": {"a": 3.228, "b": 4.604, "c": 9.134}, "sites": [["Ti", "1a", 0, 0, 0], ["Ti", "1c", 0, 0, 0.5], ["Ti", "2r", 0, 0.5, 0.2579], ["Nb", "1f", 0.5, 0.5, 0], ["Nb", "2s", 0.5, 0, 0.2501], ["Pd", "1h", 0.5, 0.5, 0.5]]}}, "notes_on_the_results": {"notes": ["DFT often gives a metal weak moments that the real one lacks, so this one's may not be real."]}, "run_times": {"relaxation_and_ground_state": ["The learned potential PET-MAD, first guess at the structure, which DFT may not use (8 atoms): 15 s on 4 vCPUs (AMD EPYC).", "r²SCAN single point, 10 runs (8 atoms): from 15 s (64 k-points, spin-polarised) to 75 s (324 k-points, spin-polarised, light settings) on 4 vCPUs (AMD EPYC), summing to 4.8 min.", "r²SCAN single point, 12 runs (spin-polarised): from 16 s (16 atoms, 162 k-points, light settings) to 74 s (16 atoms, 189 k-points, light settings) on 16 vCPUs (AMD EPYC), summing to 6.3 min.", "r²SCAN relaxation, 6 runs (spin-polarised): from 20 s (8 atoms, 270 k-points, 7 steps) to 53 s (8 atoms, 640 k-points, 5 steps) on 16 vCPUs (AMD EPYC), summing to 3.2 min.", "r²SCAN single point with band energies (16 atoms, 320 k-points, bands at 162 k-points, spin-polarised): 55 s on 16 vCPUs (AMD EPYC).", "Together these used 3.1 vCPU-hours."]}}